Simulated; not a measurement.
{"formula": "GaN", "space_group": "P6_3mc", "property": "a dopant's or impurity's charge states, levels and formation energy", "of": {"defect": "interstitial B"}, "series": ["Guests between the atoms in GaN (P6_3mc)", "B between the atoms in different crystals"], "results": {"r²SCAN": {"method": {"name": "r²SCAN supercell at one k-point, searched from several starting structures in PBEsol, corrected for its size, and set against HSE06's band edges, with the energies of the states that are stable or nearly so from a larger supercell of 140 atoms", "program": "VASP 6.6.1 for the supercells and the alignment of the band edges, and our DFT code for the host's permittivities, gap in HSE06 and competing phases, with our own scripts for the search, the relaxations and the size correction", "known_error": "As it's run here, against 10 measured levels of interstitials (all in Si or Ge), this method was 0.08 eV off on average, or 7% of the gap (18% at worst), where guessing mid-gap is 27% off. Any that it didn't find in the gap (2) count as at its edge. That passed our mark. The tests of the method as it's run here weren't blind: the calculation, and our rules for which values count, were refined after results on those cases had been seen, though nothing was fitted to them. Formation energies were checked only for 8 interstitial 3d metals in Si, and were 0.43 eV (16%) from measured ones on average, and mostly too low.", "formation_energies": "They are VASP's, all lowered by 0.16 eV, which is our DFT code's difference from it on single points at a charge of +3, each with its own elements. That is because VASP's PAW files here are lighter."}, "values": {"host_band_gap_in_HSE06_eV": 3.21, "stable_charges": [3, 1, 0, -1], "further_charges_may_be_stable": true, "transition_levels": [{"charges": "+3/+1", "above_valence_band_eV": 1.86, "below_conduction_band_eV": 1.35}, {"charges": "+1/0", "above_valence_band_eV": 2.87, "below_conduction_band_eV": 0.35}, {"charges": "0/-1", "above_valence_band_eV": 3.13, "below_conduction_band_eV": 0.09}], "formation_energy_with_fermi_level_at_valence_band_top_eV": {"+3": -0.1, "+1": 3.61, "0": 6.48, "-1": 9.6}, "formation_energy_with_fermi_level_in_mid_gap_eV": 4.72, "growth_for_these_energies": {"favours_the_defect": "most", "chemical_potentials_from_elements_at_0_K_eV": {"B": -1.45}, "in_equilibrium_with": ["elemental Ga", "solid BN from the Materials Project"]}, "unpaired_electrons": {"+3": 0, "+1": 0, "0": 1, "-1": 0}}, "bader_charges": {"method": "Bader's partition of r²SCAN's density in our DFT code, on VASP's structures and spins, in units of e. They are usually much smaller than formal charges.", "by_the_cell's_charge": {"+3": {"guest": 2.2, "nearest_neighbours": [{"element": "N", "count": 3, "mean_charge": -1.93, "in_the_perfect_crystal": -1.67}]}, "0": {"guest": 0.55, "nearest_neighbours": [{"element": "N", "count": 1, "mean_charge": -1.96, "in_the_perfect_crystal": -1.67}]}, "−1": {"guest": 0.38, "nearest_neighbours": [{"element": "N", "count": 1, "mean_charge": -1.99, "in_the_perfect_crystal": -1.67}]}}}, "second_code": {"method": "Our DFT code repeated the stable states in r²SCAN as single points on VASP's structures and spins, with its own PAW files and its own energies of the elements. It then searched each for a lower electronic state, with the spin free and the atoms held. The structures, the band edges, any change in a larger supercell and any hydrogen-like estimate are taken from the first calculation, so those aren't checked.", "levels_above_valence_band": {"(+1/0)": {"VASP_eV": 2.87, "dft_eV": 2.87, "difference_as_percent_of_the_gap": 0.1}, "(0/−1)": {"VASP_eV": 3.13, "dft_eV": 3.12, "difference_as_percent_of_the_gap": -0.1}}, "formation_energy_from_the_elements_in_mid_gap": {"VASP_eV": 3.43, "dft_eV": 3.27, "difference_as_percent": -4.7}, "search_by_charge": {"+3": "It found no state more than 0.05 eV lower.", "+1": "It found no state more than 0.05 eV lower.", "0": "It found no state more than 0.05 eV lower.", "−1": "It found no state more than 0.05 eV lower."}}, "g0w0": {"method": "Our DFT code ran G₀W₀ from r²SCAN, without spin–orbit coupling, on the host's own cell, with a k-mesh of 5×5×3, and on the defect's closed shells, with the supercell's 72 sites and one k-point. A closed shell's quasiparticle gives the level with the atoms held, and our own code corrects that for the cell's size, taking its charge as a point. VASP's energy of the relaxation that follows is added where an electron leaves, and subtracted where one arrives. A level that takes several electrons at once is the mean of its steps. These levels weren't converged in the cell's size or checked against measurements, and a d or f level can depend strongly on the functional from which G₀W₀ starts.", "host's_gap_eV": 3.54, "levels": {"(0/−1)": {"r²SCAN's_level_as_percent_of_HSE06's_gap": 97, "G₀W₀'s_level_above_its_valence_band_eV": 3.28, "as_percent_of_its_gap": 93, "steps": [{"from_charge": -1, "to_charge": 0, "G₀W₀'s_level_with_the_atoms_held_eV": 2.64, "r²SCAN's_relaxation_energy_eV": 0.72, "change_in_a_larger_supercell_eV": -0.09}]}}}}, "HSE06": {"method": {"name": "HSE06 supercell at one k-point, with the atoms relaxed from where r²SCAN left them after a search in PBEsol, and corrected for its size, with r²SCAN's changes of energy in a larger supercell of 140 atoms", "program": "Our DFT code, after the semilocal runs in VASP 6.6.1, with our own scripts for the search, the relaxations and the size correction", "known_error": "As it's run here, against 9 measured levels of interstitials (all in Si or Ge), this method was 0.13 eV off on average, or 12% of the gap (28% at worst), where guessing mid-gap is 26% off. Any that it didn't find in the gap (2) count as at its edge. That missed our pass mark, since it lacked over a fifth of the levels. It gave no value for 1 more. The tests of the method as it's run here weren't blind: the calculation, and our rules for which values count, were refined after results on those cases had been seen, though nothing was fitted to them."}, "values": {"host_band_gap_eV": 3.21, "stable_charges": null, "transition_levels": [{"charges": "+3/+1", "above_valence_band_eV": null, "below_conduction_band_eV": null}, {"charges": "+1/0", "above_valence_band_eV": null, "below_conduction_band_eV": null}, {"charges": "0/-1", "above_valence_band_eV": null, "below_conduction_band_eV": null}]}, "second_code": {"method": "For a random sample, VASP repeated this study in HSE06 with its own PAW files, from the same structures of r²SCAN's, which it relaxed. It shares the host's gap, the step from the supercell's k-point to the valence-band top, the permittivity and r²SCAN's changes in a larger supercell. It tried only the spins that r²SCAN had, and made no search for a lower state."}}, "DD-RSH-CAM": {"method": {"name": "DD-RSH-CAM supercell at one k-point, with the atoms relaxed from where r²SCAN left them after a search in PBEsol, and corrected for its size, with r²SCAN's changes of energy in a larger supercell of 140 atoms", "program": "Our DFT code, after the semilocal runs in VASP 6.6.1, with our own scripts for the search, the relaxations and the size correction", "known_error": "As it's run here, against 9 measured levels of interstitials (all in Si or Ge), this method was 0.23 eV off on average, or 20% of the gap (54% at worst), and mostly too high, where guessing mid-gap is 26% off. Any that it didn't find in the gap (2) count as at its edge. That missed our pass mark, since it lacked over a fifth of the levels. It gave no value for 1 more. The tests of the method as it's run here weren't blind: the calculation, and our rules for which values count, were refined after results on those cases had been seen, though nothing was fitted to them."}, "values": {"host_band_gap_eV": 3.63, "stable_charges": null, "transition_levels": [{"charges": "+3/+1", "above_valence_band_eV": null, "below_conduction_band_eV": null}, {"charges": "+1/0", "above_valence_band_eV": null, "below_conduction_band_eV": null}, {"charges": "0/-1", "above_valence_band_eV": null, "below_conduction_band_eV": null}]}, "second_code": {"method": "For a random sample, VASP repeated this study in DD-RSH-CAM with its own PAW files, from the same structures of r²SCAN's, which it relaxed. It shares the host's gap, the step from the supercell's k-point to the valence-band top, the permittivity and r²SCAN's changes in a larger supercell. It tried only the spins that r²SCAN had, and made no search for a lower state."}}}, "formation_energy_from_the_elements_in_mid_gap": {"about": "The guest comes from its element at 0 K, and any atom that it replaces returns to its own, so no compound limits their chemical potentials. The Fermi level is in the middle of HSE06's gap, and each method has its own lowest charge there. The elements have r²SCAN's structures and magnetic orders in each method, but for weak moments and moves worth under 0.05 eV, and any change that r²SCAN found in a larger supercell is added in each. Unless it's noted otherwise, the r²SCAN and rev-vdW-DF2 values are VASP's, shifted by our DFT code's difference from it on single points in r²SCAN. The HSE06 value comes from the same code and supercells as its levels, with no dispersion forces. The rev-vdW-DF2 value comes from single points in VASP on r²SCAN's structures and spins, at each charge within 0.5 eV of the lowest in r²SCAN. HSE06's and rev-vdW-DF2's formation energies haven't been checked against measurements.", "r²SCAN": {"program": "VASP, shifted towards our DFT code", "charge": 3, "energy_eV": 3.27}, "HSE06": {"no_value": "It isn't settled in this method."}, "rev-vdW-DF2": {"program": "VASP, shifted towards our DFT code", "charge": 3, "energy_eV": 3.29}, "agreement": {"on_the_sign": "they agree", "spread_eV": 0.02, "spread_as_percent_of_the_mean_size": 1}}, "explaining_quantities": {"about": "These are for the first supercell, and the charges that came out stable, except those whose energy is only an estimate. Each functional relaxes from the last one's structure, and stops once it's predicted to gain under 8 meV more (16 in r²SCAN, after its first step), so distances may be a few hundredths of an Å off its own minimum, or still the last one's. One k-point can split bonds that should be equal, by as much as 6% for a soft centre in a narrow gap, and so a splitting of that size doesn't show a real distortion. A guest's move off its site may be false too. Orbitals are Kohn–Sham ones at the supercell's one k-point, which misses the band edges, and count from that functional's own valence-band top with no correction for the cell's charge, so they aren't transition levels. The nearest atoms needn't all be bonded.", "host_band_edges_on_r²SCAN's_structure_with_the_mean_potentials_aligned": {"r²SCAN": {"valence_band_top_eV": 0.0, "conduction_band_bottom_eV": 2.33}, "HSE06": {"valence_band_top_eV": -0.56, "conduction_band_bottom_eV": 2.65}}, "host_static_permittivity_in_r²SCAN_principal_values": [9.6, 9.6, 10.6], "r²SCAN": {"moments_and_shares": "within VASP's atomic spheres", "by_charge": {"+3": {"nearest_atoms_Å": {"N": [1.51, 1.51, 1.51], "Ga": [2.25]}, "largest_move_of_a_host_atom_Å": 0.34, "the_cell's_moment_μB": 0, "highest_filled_orbital": {"eV": -0.25, "percent_on_the_guest": 0}, "lowest_empty_orbital": {"eV": 2.66, "percent_on_the_guest": 7}}, "0": {"nearest_atoms_Å": {"N": [1.32], "Ga": [1.98, 2.02, 2.48]}, "largest_move_of_a_host_atom_Å": 0.99, "the_cell's_moment_μB": 1, "moment_on_the_guest_μB": 0.13, "highest_filled_orbital": {"eV": 1.83, "percent_on_the_guest": 17}, "lowest_empty_orbital": {"eV": 2.82, "percent_on_the_guest": 14}}, "-1": {"nearest_atoms_Å": {"N": [1.39], "Ga": [1.95, 1.99, 2.39]}, "largest_move_of_a_host_atom_Å": 1.2, "the_cell's_moment_μB": 0, "highest_filled_orbital": {"eV": 2.17, "percent_on_the_guest": 16}, "lowest_empty_orbital": {"eV": 3.45, "percent_on_the_guest": 2}}}}, "HSE06": {"moments_and_shares": "Hirshfeld's and Voronoi's, in our DFT code", "by_charge": {"+3": {"is_settled": false, "nearest_atoms_Å": {"N": [1.5, 1.51, 1.51], "Ga": [2.25]}, "largest_move_of_a_host_atom_Å": 0.35, "the_cell's_moment_μB": 0, "highest_filled_orbital": {"eV": -0.29, "percent_on_the_guest": 0}, "lowest_empty_orbital": {"eV": 3.52, "percent_on_the_guest": 7}}, "0": {"is_settled": false, "nearest_atoms_Å": {"N": [1.32], "Ga": [1.99, 2.03, 2.48]}, "largest_move_of_a_host_atom_Å": 0.98, "the_cell's_moment_μB": 1, "moment_on_the_guest_μB": 0.2, "highest_filled_orbital": {"eV": 2.01, "percent_on_the_guest": 25}, "lowest_empty_orbital": {"eV": 3.75, "percent_on_the_guest": 21}}, "-1": {"is_settled": false, "nearest_atoms_Å": {"N": [1.39], "Ga": [1.95, 2.0, 2.4]}, "largest_move_of_a_host_atom_Å": 1.18, "the_cell's_moment_μB": 0, "highest_filled_orbital": {"eV": 2.33, "percent_on_the_guest": 24}, "lowest_empty_orbital": {"eV": 4.34, "percent_on_the_guest": 2}}}}, "DD-RSH-CAM": {"moments_and_shares": "Hirshfeld's and Voronoi's, in our DFT code", "by_charge": {"+3": {"is_settled": false, "nearest_atoms_Å": {"N": [1.49, 1.5, 1.5], "Ga": [2.24]}, "largest_move_of_a_host_atom_Å": 0.36, "the_cell's_moment_μB": 0, "highest_filled_orbital": {"eV": -0.31, "percent_on_the_guest": 0}, "lowest_empty_orbital": {"eV": 4.1, "percent_on_the_guest": 6}}, "0": {"is_settled": false, "nearest_atoms_Å": {"N": [1.32], "Ga": [2.01, 2.04, 2.48]}, "largest_move_of_a_host_atom_Å": 0.98, "the_cell's_moment_μB": 1, "moment_on_the_guest_μB": 0.2, "highest_filled_orbital": {"eV": 2.16, "percent_on_the_guest": 27}, "lowest_empty_orbital": {"eV": 4.48, "percent_on_the_guest": 19}}, "-1": {"is_settled": false, "nearest_atoms_Å": {"N": [1.39], "Ga": [1.96, 2.02, 2.4]}, "largest_move_of_a_host_atom_Å": 1.18, "the_cell's_moment_μB": 0, "highest_filled_orbital": {"eV": 2.54, "percent_on_the_guest": 25}, "lowest_empty_orbital": {"eV": 4.87, "percent_on_the_guest": 2}}}}}, "structure": {"host": {"relaxed_in": "r²SCAN", "relaxed_by": "our DFT code", "cell": {"a": 3.184, "c": 5.184}, "sites": [["Ga", "2b", "1/3", "2/3", 0], ["N", "2b", "1/3", "2/3", 0.3768]], "starting_structure": "a calculated one from the Materials Project"}, "defect_in_r²SCAN": {"supercell_vectors_Å": [[9.552, 0.0, 0.0], [4.776, 8.272, 0.0], [0.0, 0.0, 10.369]], "the_16_nearest_atoms_from_the_guest_by_charge_Å": {"+3": [["N", -1.3, -0.75, 0.09], ["N", 0.01, 1.51, 0.09], ["N", 1.31, -0.74, 0.09], ["Ga", 0.01, -2.05, 0.93], ["Ga", -1.77, 1.04, 0.93], ["Ga", 1.79, 1.04, 0.93], ["Ga", -1.58, -0.91, -1.96], ["Ga", 1.6, -0.91, -1.96], ["Ga", 0.01, 1.84, -1.96], ["N", 0.01, -1.84, -2.49], ["N", -1.59, 0.94, -2.49], ["N", 1.62, 0.94, -2.49], ["N", 0.01, -1.85, 2.79], ["N", -1.6, 0.94, 2.79], ["N", 1.62, 0.94, 2.79], ["N", 0.01, -3.71, 0.11]], "+1": [["N", 0.0, 0.01, 1.28], ["Ga", 0.0, 0.01, -1.93], ["Ga", 1.78, -1.03, 1.34], ["Ga", -1.78, -1.02, 1.33], ["Ga", -0.01, 2.06, 1.34], ["N", -1.65, -0.94, -2.19], ["N", 1.65, -0.95, -2.19], ["N", 0.0, 1.92, -2.19], ["N", 3.17, 0.0, 0.52], ["N", 1.58, -2.74, 0.52], ["N", -1.59, -2.74, 0.52], ["N", 1.58, 2.76, 0.52], ["N", -3.18, 0.0, 0.52], ["N", -1.59, 2.76, 0.52], ["Ga", -1.59, -2.73, -1.45], ["Ga", 1.59, -2.73, -1.45]], "0": [["N", 0.0, -0.76, 1.09], ["Ga", 0.0, -0.22, -1.96], ["Ga", -0.01, 1.81, 0.9], ["Ga", 1.8, -1.35, 1.05], ["Ga", -1.81, -1.35, 1.05], ["N", 0.0, 1.66, -2.48], ["N", 1.62, 2.56, 0.21], ["N", -1.64, 2.56, 0.21], ["N", -1.61, -1.18, -2.44], ["N", 1.62, -1.18, -2.45], ["N", 3.16, -0.25, 0.23], ["N", -3.17, -0.25, 0.23], ["N", 0.0, 1.62, 2.83], ["Ga", 0.0, -0.29, 3.29], ["Ga", 1.58, 2.52, -1.75], ["Ga", -1.58, 2.52, -1.75]], "-1": [["N", -0.01, -0.85, 1.1], ["Ga", -0.01, 1.81, 0.71], ["Ga", 0.01, -0.27, -1.97], ["Ga", 1.8, -1.31, 0.88], ["Ga", -1.81, -1.31, 0.89], ["N", 0.0, 1.63, -2.6], ["Ga", 0.0, -0.27, 3.05], ["N", 1.63, 2.63, 0.05], ["N", -1.65, 2.63, 0.06], ["N", 0.0, 1.67, 2.68], ["N", 3.16, -0.2, 0.07], ["N", -3.18, -0.2, 0.08], ["N", -1.62, -1.15, -2.61], ["N", 1.63, -1.16, -2.62], ["N", 1.63, -3.01, 0.04], ["N", -1.64, -3.01, 0.04]]}}}, "notes": {"on all the methods": ["Charges from +3 to −1 were calculated, in a supercell of 72 atoms whose images lie 9.6 Å apart. There, at one mean-value k-point, away from Γ, VASP relaxed 95 defect structures with PBEsol, and then, with r²SCAN, the best at each charge that the defect held. A relaxation stops, often at its first step in the second functional, once it is predicted to gain under 4 meV more in the first or 8 meV in the second (16 after its first step), and that gain is counted. One that runs out of steps may have up to 50 meV left. The size correction (after Kumagai and Oba) uses a static permittivity of 9.6 to 10.6 by axis. Of the structures in PBEsol, 48 began from random places, at charges of +3, +1, 0 and −1, and five of these came to no usable end. Where PBEsol left other forms near the best there, the lowest few were relaxed in r²SCAN too. Last, ten in PBEsol began from the best structure of a nearby charge. That stage found no clearly lower state that is counted.", "Only its likeliest places and some random ones were calculated, so a lower one may have been missed.", "A guest that takes a host atom's site, and leaves that atom between the others, can count as this defect too, but the search often misses such forms. The values aren't compared with those of the two as separate defects, which may cost less.", "Only the nearest neighbours are listed, so longer bonds may be left out.", "Every value leaves out spin–orbit coupling, which in r²SCAN hardly changes the host's gap.", "The host was relaxed with its symmetry kept. On a coarser k-mesh that both codes took, VASP's gap with the supercell's PAW files differs from our DFT code's in HSE06 by −0.009 eV (−0.3%), and in DD-RSH-CAM by −0.003 eV (−0.1%).", "DD-RSH-CAM's share of exact exchange comes from the electronic permittivity in r²SCAN, and wasn't made self-consistent. Fitted to the screening in the random-phase approximation on r²SCAN's bands, its inverse range is 1.44 Å⁻¹.", "The search can still miss a lower structure. In 91 settled defects of a random sample, twelve further random starting structures at each charge that they held lowered the least energy at some Fermi level by over 0.1 eV in 11, in r²SCAN's first supercell. The median of those falls was 0.4 eV (17% of the gap), and the largest 1.9 eV. Counting unstable charges too, 27 of 424 states fell by over 0.1 eV. This record's values include no such further random structures.", "To scale any error here, 0.1 eV is 3.1% of this crystal's gap in HSE06. The tests and other runs of ours that the methods' notes cite mostly used earlier builds of the programs."], "on r²SCAN": ["Aligned by the mean electrostatic potential, HSE06's valence-band top lies 0.56 eV below r²SCAN's, and its conduction-band bottom 0.32 eV above r²SCAN's, whose gap is 2.33 eV with the supercell's settings. Unless it is said below, a deep level stays put while those edges move, so its depth changes by that edge's shift.", "With r²SCAN, VASP also relaxed the states that are stable or nearly so in a larger supercell, of 140 atoms whose images lie 12.2 Å apart, and corrected them likewise. That changed their energies by −0.50 eV at +3, −0.08 eV at +1, −0.13 eV at 0 and −0.22 eV at −1. The results include those changes, while the structures and the relaxation that follows a capture are the first cell's. Any other charge takes the change of the nearest one that was repeated. Counting from the valence-band top, the first cell alone gave (+3/+1) unsettled at 1.65 eV; (+1/0) at 2.92 eV; (0/−1) at 3.21 eV. A still larger cell might move the formation energy by up to as much again, either way.", "The level (+3/+1) is where those two charges cross, but the charge +2 may be stable between them, since the search for a trapped electron found, as its lowest, one that has at most a quarter of its orbital on any one atom, and whose depth this method can't give. Such a carrier can still be a small polaron that one atom shares with its neighbours. By r²SCAN or r²SCAN+rVV10, with the self-interaction taken out, most that we examined had over two thirds of their orbital on seven atoms. The charge of +1 may not be stable at all, since the state at a charge of +2 may lie lower.", "At a charge of +3, it has 3 N at 1.51 Å. At a charge of 0, with one unpaired electron and 73% of the atoms' spin on one N, two Ga and one B, it has 1 N at 1.32 Å, and one N atom has moved 1.0 Å away from it. At a charge of −1, it has 1 N at 1.39 Å, and one N atom has moved 1.2 Å away from it.", "From its element at 0 K, whatever else that would form, it costs 1.45 eV less.", "Of that relaxation, 0.19 eV is the correction for the cell's size, mostly for the ions' polarisation beyond it. The motion and its forces are only those within the cell. By the forces that set off that motion, the phonons' mean energy is 73 meV, and so the Huang–Rhys factor is 16. That makes the band 0.69 eV wide at half its height in the cold, and 0.73 eV at 300 K. The two states' parabolas cross 0.60 eV up, which is the classical barrier to capture without light. Any error in HSE06's gap passes into these energies. Stiff modes rule the phonons' mean energy, so the Huang–Rhys factor is a lower bound. In our tests of an earlier version of this method in GaN, emission peaks were 0.15 to 0.9 eV too low, or 4 to 26% of its gap.", "These further numbers aren't settled. A state at a charge of +2 isn't counted, since a carrier might trap itself more deeply. If it is counted, then by r²SCAN's own states, at +3, +2, +1, 0 and −1, the metastable (+3/+2) lies 0.74 eV below the conduction-band bottom. At a charge of +2 the search for a trapped electron found one that is bound by 0.98 eV, but only 25% of it lies on its leading atom. The distortion that traps the electron costs 0.62 eV, so that its light would peak at 1.61 eV.", "N₂ is taken as no richer than at 1000 K and 1 bar, and all else is at 0 K. With the Fermi level less than 0.03 eV above the valence-band top its energy is below zero, so it would form until it had pushed the Fermi level back.", "The size correction reaches 2.0 eV in the first supercell, so the energy at a charge of +3 is less sure. The level (0/−1) lies inside r²SCAN's own conduction band, and would leave the gap if it moved with that edge to HSE06's. The level (0/−1) lies so near the conduction-band bottom that the charge −1 may not be stable. HSE06 often makes so wide a gap too narrow, by a few tenths of an eV or, in the widest, by over 2 eV, so levels may lie further from one edge or both than is given, and one just inside the true gap may be missed. The edges' error also passes into the formation energies of charged states, and of those with a shallow or localised carrier.", "The chemical potentials rest on energies at 0 K in r²SCAN, by our DFT code, of the elements, the host and any competing phases, each relaxed within its symmetry and searched for lower magnetic states in small cells. Those phases were picked from lists of known and predicted crystals by earlier calculations and learned potentials' estimates, so one may have been missed. Unmeasured cells that seem to be only the host with a little of the guest weren't counted."], "on HSE06": ["Our DFT code then relaxed the perfect cell and five of the defect's structures in HSE06, on the same lattice. The perfect cell's atoms hardly moved. The valence-band top and the gap of 3.21 eV are HSE06's by our DFT code for the crystal's own cell, whose atoms were relaxed likewise, but on a k-mesh and with its symmetry kept. That hardly changed the gap.", "At each structure's end our DFT code searched for a lower electronic state, with the net spin free. The atoms were held in that search, so it can miss a state that is lower only once they have moved. For the states that count it found none more than 0.03 eV lower.", "With r²SCAN, VASP also relaxed the states that are stable or nearly so in a larger supercell, of 140 atoms whose images lie 12.2 Å apart, and corrected them likewise. That changed their energies by −0.50 eV at +3, −0.08 eV at +1, −0.13 eV at 0 and −0.22 eV at −1. HSE06 wasn't run in that cell, and its energies at those charges are given the same changes. Any other charge takes the change of the nearest one that was repeated.", "As the Fermi level rises through the gap, the defect's charge seems to go from +3 to +1, then 0, then −1. (+3/+1) isn't settled: at a charge of +2, the search for a trapped electron found, as its lowest, one that has at most a quarter of its orbital on any one atom, and whose depth this method can't give. Such a carrier can still be a small polaron that one atom shares with its neighbours. By r²SCAN or r²SCAN+rVV10, with the self-interaction taken out, most that we examined had over two thirds of their orbital on seven atoms. The charge of +1 may not be stable at all, since the state at a charge of +2 may lie lower. (+1/0) isn't settled, and came out 2.96 eV above the valence-band top and 0.25 eV below the conduction-band bottom. (0/−1) isn't settled, and came out 3.11 eV above the valence-band top and 0.10 eV below the conduction-band bottom.", "At a charge of +3, it has 3 N at 1.50 Å. At a charge of 0, with one unpaired electron and 61% of the atoms' spin on one N, one B and one Ga, it has 1 N at 1.32 Å, and one N atom has moved 1.0 Å away from it. At a charge of −1, it has 1 N at 1.39 Å, and one N atom has moved 1.2 Å away from it.", "The defect's own relaxation in HSE06 gained 0.02 eV at +3, 0.01 eV at +1, 0.01 eV at 0 and 0.02 eV at −1.", "The following capture's numbers are only for information, and aren't settled, since its level isn't. At a charge of 0 the defect can capture a hole from the valence-band top, which frees 2.96 eV. The atoms then move, by 3.9 amu^½ Å in mass-weighted distance, and give 1.30 eV to phonons, so the emission peaks at 1.66 eV. Of that relaxation, 0.19 eV is the correction for the cell's size, mostly for the ions' polarisation beyond it. The motion and its forces are only those within the cell. By the forces that set off that motion, the phonons' mean energy is 80 meV, and so the Huang–Rhys factor is 16. That makes the band 0.76 eV wide at half its height in the cold, and 0.80 eV at 300 K. The two states' parabolas cross 0.53 eV up, which is the classical barrier to capture without light. Any error in HSE06's gap passes into these energies.", "These further numbers aren't settled. A state at a charge of +2 isn't counted, since a carrier is held only weakly or loosely, and a distortion that wasn't calculated might trap it. If it is counted, then by HSE06's own states, at +3, +2, +1, 0 and −1, the metastable (+3/+2) lies 0.61 eV below the conduction-band bottom, and the uncounted state at a charge of +2 misses being stable by 0.64 eV.", "HSE06 often makes so wide a gap too narrow, by a few tenths of an eV or, in the widest, by over 2 eV, so levels may lie further from one edge or both than is given, and one just inside the true gap may be missed."], "on DD-RSH-CAM": ["Our DFT code then relaxed the perfect cell and five of the defect's structures in DD-RSH-CAM, on the same lattice. The perfect cell's atoms hardly moved. The valence-band top and the gap of 3.63 eV are DD-RSH-CAM's by our DFT code for the crystal's own cell, whose atoms were relaxed likewise, but on a k-mesh and with its symmetry kept. That hardly changed the gap. DD-RSH-CAM's share of exact exchange falls from 100% at short range to 18% at long range, which is the inverse of the crystal's electronic permittivity, and is half way between at 0.3 Å.", "At each structure's end our DFT code searched for a lower electronic state, with the net spin free. The atoms were held in that search, so it can miss a state that is lower only once they have moved. For the states that count it found none more than 0.03 eV lower.", "With r²SCAN, VASP also relaxed the states that are stable or nearly so in a larger supercell, of 140 atoms whose images lie 12.2 Å apart, and corrected them likewise. That changed their energies by −0.50 eV at +3, −0.08 eV at +1, −0.13 eV at 0 and −0.22 eV at −1. DD-RSH-CAM wasn't run in that cell, and its energies at those charges are given the same changes. Any other charge takes the change of the nearest one that was repeated.", "As the Fermi level rises through the gap, the defect's charge seems to go from +3 to +1, then 0, then −1. (+3/+1) isn't settled: at a charge of +2, the search for a trapped electron found, as its lowest, one that has at most a quarter of its orbital on any one atom, and whose depth this method can't give. Such a carrier can still be a small polaron that one atom shares with its neighbours. By r²SCAN or r²SCAN+rVV10, with the self-interaction taken out, most that we examined had over two thirds of their orbital on seven atoms. Whatever that state's energy, the charges +3 and +1 cross 2.37 eV above the valence-band top and 1.26 eV below the conduction-band bottom. The charge of +1 may not be stable at all, since the state at a charge of +2 may lie lower. (+1/0) isn't settled, and came out 3.45 eV above the valence-band top and 0.19 eV below the conduction-band bottom. (0/−1) isn't settled, and came out 3.59 eV above the valence-band top and 0.05 eV below the conduction-band bottom.", "That puts (+1/0) 0.35 eV and (0/−1) 0.09 eV below HSE06's conduction-band bottom.", "At a charge of +3, it has 3 N at 1.49 Å. At a charge of 0, with one unpaired electron and 62% of the atoms' spin on one N, one B and one Ga, it has 1 N at 1.32 Å, and one N atom has moved 1.0 Å away from it. At a charge of −1, it has 1 N at 1.39 Å, and one N atom has moved 1.2 Å away from it.", "The defect's own relaxation in DD-RSH-CAM gained 0.03 eV at +3, 0.02 eV at +1, 0.02 eV at 0 and 0.03 eV at −1.", "The following capture's numbers are only for information, and aren't settled, since its level isn't. At a charge of 0 the defect can capture a hole from the valence-band top, which frees 3.45 eV. The atoms then move, by 3.9 amu^½ Å in mass-weighted distance, and give 1.39 eV to phonons, so the emission peaks at 2.06 eV. Of that relaxation, 0.19 eV is the correction for the cell's size, mostly for the ions' polarisation beyond it. The motion and its forces are only those within the cell. By the forces that set off that motion, the phonons' mean energy is 83 meV, and so the Huang–Rhys factor is 17. That makes the band 0.80 eV wide at half its height in the cold, and 0.83 eV at 300 K. The two states' parabolas cross 0.77 eV up, which is the classical barrier to capture without light. Any error in DD-RSH-CAM's gap passes into these energies.", "These further numbers aren't settled. A state at a charge of +2 isn't counted, since a carrier is held only weakly or loosely, and a distortion that wasn't calculated might trap it. If it is counted, then by DD-RSH-CAM's own states, at +3, +2, +1, 0 and −1, the metastable (+3/+2) lies 0.64 eV below the conduction-band bottom, and the uncounted state at a charge of +2 misses being stable by 0.62 eV."]}, "run_times": ["HSE06 single point, with a search for lower states, in our DFT code (72 atoms): 217 s on 8 vCPUs (AMD EPYC).", "HSE06 relaxation, with a search for lower states, in our DFT code (72 atoms): 87 s on 8 vCPUs (AMD EPYC).", "HSE06 band edges of the host in our DFT code (4 atoms): 6 s on 16 vCPUs (AMD EPYC).", "HSE06 relaxation of the host's own cell in our DFT code (4 atoms): 14 s on 8 vCPUs (Intel Xeon).", "HSE06 band edges of the host in our DFT code (4 atoms): 13 s on 8 vCPUs (AMD EPYC).", "HSE06 relaxation, with a search for lower states, in our DFT code, 5 runs (73 atoms): 13 to 30 s each on one H200.", "DD-RSH-CAM single point, with a search for lower states, in our DFT code (72 atoms): 358 s on 8 vCPUs (AMD EPYC).", "DD-RSH-CAM relaxation, with a search for lower states, in our DFT code (72 atoms): 154 s on 8 vCPUs (AMD EPYC).", "DD-RSH-CAM band edges of the host in our DFT code (4 atoms): 7 s on 16 vCPUs (AMD EPYC).", "DD-RSH-CAM relaxation of the host's own cell in our DFT code (4 atoms): 15 s on 8 vCPUs (AMD EPYC).", "DD-RSH-CAM band edges of the host in our DFT code (4 atoms): 21 s on 8 vCPUs (Intel Xeon).", "DD-RSH-CAM relaxation, with a search for lower states, in our DFT code, 5 runs (73 atoms): 24 to 34 s each on one H200.", "HSE06 single point, with a search for lower states, in our DFT code (73 atoms): 9 s on one H200.", "DD-RSH-CAM single point, with a search for lower states, in our DFT code (73 atoms): 15 s on one H200.", "HSE06 single point of a reference in our DFT code (12 atoms): 19 s on 8 vCPUs (AMD EPYC).", "r²SCAN single point, with a search for lower states, in our DFT code, 5 runs (72 to 73 atoms): 31 to 62 s each on 8 vCPUs (AMD EPYC, Intel Xeon).", "r²SCAN single point of a reference in our DFT code (12 atoms): 3 s on 8 vCPUs (AMD EPYC).", "G₀W₀ of the host in our DFT code (4 atoms): 4 s on 32 vCPUs (AMD EPYC).", "G₀W₀ of a doped supercell in our DFT code (73 atoms): 42 s on 16 vCPUs (AMD EPYC)."]}